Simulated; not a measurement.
{"formula": "BaAu2Bi4", "space_group": "Cmmm", "property": "relaxed structure and formation energy", "method": {"name": "r²SCAN+rVV10", "program": "dft", "known_error": "On layered crystals in our tests, it missed measured formation enthalpies by 0.08 eV per atom and volumes by 1.9% on average. Its competing phases and elements may have used any of our builds. Put on one zero, their energies agreed within 0.13 meV per atom in nine of ten, but about one magnetic run in fifty ended in another state."}, "notes": ["The values with spin–orbit coupling rest on a further run, with no atom moved. All the others leave it out.", "The hull is built from a list of measured and predicted phases of these elements, in the same method. Most of those were relaxed by a learned potential and then loosely by DFT, which in a few left the potential's cell as it was.", "In our tests the cohesive energies of 22 transition metals missed by 0.4 eV per atom on average, and a compound carries its elements' errors in proportion.", "Without spin–orbit coupling, which lowers free atoms of Tl, Pb, Bi and Po, the cohesive energy is too high.", "The states at the Fermi level are averaged over about 0.1 eV.", "A label such as Bi1 counts that element's sites, in the structure's order.", "The formation energy is relative to bcc Ba, fcc Au and rhombohedral Bi."], "structure": {"cell": {"a": 4.685, "b": 18.882, "c": 4.685}, "sites": [["Ba", "2a", 0, 0, 0], ["Au", "4j", 0, 0.4283, 0.5], ["Bi", "4i", 0, 0.3319, 0], ["Bi", "4j", 0, 0.1669, 0.5]], "relaxed_in": "r²SCAN+rVV10", "before_relaxation": {"source": "a calculated one from the Alexandria database", "space_group": "Cmmm", "cell": {"a": 4.77, "b": 19.062, "c": 4.732}, "sites": [["Ba", "2a", 0, 0, 0], ["Au", "4j", 0, 0.4277, 0.5], ["Bi", "4i", 0, 0.3278, 0], ["Bi", "4j", 0, 0.1685, 0.5]]}}, "values": {"formation_energy_eV_per_atom": -0.326, "energy_above_hull_meV_per_atom": 81, "cohesive_energy_eV_per_atom": 3.19, "band_gap_eV": 0.0, "states_at_fermi_level_per_eV_per_atom": 0.38, "unenhanced_sommerfeld_coefficient_mJ_per_K2_per_mol_of_atoms": 0.9, "density_g_per_cm3": 10.96, "volume_Å3_per_atom": 29.6, "magnetic_order": "none", "formation_energy_with_spin_orbit_eV_per_atom": -0.331, "band_gap_with_spin_orbit_eV": 0.0, "states_at_fermi_level_with_spin_orbit_per_eV_per_atom": 0.37, "dimensions_of_bonding": 2, "is_polar": false, "nearest_neighbours_Å": {"Au–Au": 2.71, "Au–Bi": 2.95, "Ba–Au": 3.58}, "neighbours": {"Ba": "8 Au at 3.58 Å and 8 Bi (4 at 3.93 and 4 at 3.95 Å)", "Au": "1 Au at 2.71 Å, 4 Bi (2 at 2.95 and 2 at 2.97 Å) and 4 Ba at 3.58 Å", "Bi1": "2 Au at 2.97 Å (104° apart), 4 Bi at 3.31 Å and 2 Ba at 3.95 Å [4 more Bi at 3.88 to 3.90 Å]", "Bi2": "2 Au at 2.95 Å (105° apart), 4 Bi at 3.31 Å and 2 Ba at 3.93 Å [4 more Bi at 3.90 to 3.92 Å]"}, "lowest_mixture_of_other_formulas": [{"formula": "BaAu2Bi2", "space_group": "P2_1/m", "share_of_atoms": 0.714, "formation_energy_eV_per_atom": -0.57, "structure_is_by_analogy": true}, {"formula": "Bi", "share_of_atoms": 0.286}], "energy_above_that_mixture_meV_per_atom": 81}, "notes_on_the_results": {"notes": ["DFT reaches this structure both by itself and after a learned potential has taken the relaxation's first steps. No distortion of lower symmetry was looked for, except any that an order of spins or orbitals brings, so the crystal may be unstable against one.", "The strongest bonds, judged by their lengths, form layers, and the shortest contact between those is Bi–Bi at 3.88 Å.", "Another structure of this formula, one from Alexandria in space group P4_2/mnm, lies 13 meV per atom below the crystal. That structure has a formation energy of −0.339 eV per atom and 29.3 Å³ per atom, and is listed with 14 atoms in its primitive cell. On its own mesh of k-points, that structure's gap is zero in r²SCAN+rVV10.", "No moments survive from a start with parallel spins."]}, "run_times": {"relaxation_and_ground_state": ["The learned potential PET-MAD, first guess at the structure, which DFT may not use (7 atoms): 12 s on 4 vCPUs (AMD EPYC).", "r²SCAN+rVV10 single point, 4 runs (7 atoms): from 10 s (48 k-points, spin-polarised) to 17 s (160 k-points, spin-polarised, light settings) on 4 vCPUs (Intel Xeon), summing to 48 s.", "r²SCAN+rVV10 relaxation, 2 runs (7 atoms): 14 s (216 k-points, 7 steps) and 17 s (540 k-points, 5 steps) on 16 vCPUs (Intel Xeon).", "r²SCAN+rVV10 relaxation (7 atoms, 64 k-points, 5 steps): 14 s on 4 vCPUs (Intel Xeon).", "r²SCAN+rVV10 single point with band energies (7 atoms, 280 k-points, bands at 200 k-points): 22 s on 16 vCPUs (Intel Xeon).", "r²SCAN+rVV10 single point with density of states (7 atoms, 100 k-points, 800-point k-mesh for the density of states): 9 s on 16 vCPUs (Intel Xeon).", "r²SCAN+rVV10+SOC single point with density of states (7 atoms, 100 k-points, 800-point k-mesh for the density of states): 47 s on 16 vCPUs (Intel Xeon).", "Together these used 34 vCPU-minutes."]}}